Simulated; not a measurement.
{"material": "amorphous Al₅₀Si₅₀ oxynitride with 47% N", "family": "silicate glasses and oxynitrides", "design": {"base": "Si", "second": "Al", "second_percent": 50, "third": null, "third_percent": 0, "fourth": null, "fourth_percent": 0, "nitrogen": 47}, "nominal_atomic_percent": {"Al": 20.69, "N": 27.55, "O": 31.07, "Si": 20.69}, "method": "One cell of this glass, which learned potentials quenched from the melt and DFT then relaxed. One cell's values scatter about the glass's. Springs kept the hot anions from pairing. So fast a quench leaves more disorder than a real glass has, and the composition may really crystallise or unmix. VASP then calculated the cells in r²SCAN+rVV10 at one k-point, without spin. A cell counts as relaxed if no force is over 0.15 eV/Å. A learned potential proposes how the ions follow a strain or a field, and directions in which it slides are pinned. That can leave one cell's modulus a fifth too high. The moduli are Voigt's averages, an upper bound. Neighbours are counted within 1.32 times the cation's usual distance to its three nearest anions, and their means are over the cations. The mean bond length averages each kind of bond's median. The formation energy is from the elements' crystals and molecules, whose runs had their own cutoff and k-meshes, with no correction. The electrons' responses are plain r²SCAN's. The spectrum is of independent electrons on a finer mesh, with the empty bands raised by HSE06's shift. Tauc's line is fitted where α is 30,000 to 200,000 per cm, and no gap is given where it ends well below the cells' lowest transitions. The index is at 633 nm, from ε∞ in a finite field, with that spectrum's dispersion.", "check_against_measurements": {"summary": "Against measurements on dense films and bulk glasses of oxides and oxynitrides, this method's mean error, and its root-mean-square error in a change, were: density 1% low and 5% (45 cases); Young's modulus 18% low and 21% (29 cases); index 1% high and 3% (34 cases); dielectric constant κ 3% low and 37% (76 cases); Tauc gap 13% low and 23% (31 cases, and 1 with no value). Over amorphous materials of all sorts, they were 1% high and 2% for 50 bond lengths, and 1% high and 13% for 53 coordination numbers. No formation energy or thermal conductivity was compared.", "properties": {"density": {"bar": "met", "least_change_taken_as_resolved": "12%"}, "Young's modulus": {"bar": "missed, with an error in a change of 21% (23% among films), against a bar of 11% and 64% for predicting no change", "least_change_taken_as_resolved": "26%"}, "refractive index": {"bar": "missed, with an error in a change of 4.1% among films, against a bar of 3.5% and 19% for predicting no change", "least_change_taken_as_resolved": "7%"}, "dielectric constant κ": {"bar": "missed, with an error in a change of 37% (45% among films), against a bar of 15% and 90% for predicting no change", "least_change_taken_as_resolved": "57%"}, "Tauc gap": {"bar": "missed, with an error in a change of 23%, against a bar of 9% and 39% for predicting no change", "least_change_taken_as_resolved": "26%"}, "mean bond length": {"bar": "missed, with an error in a change of 2.7% among films, against a bar of 2% and 22% for predicting no change", "least_change_taken_as_resolved": "4%"}, "mean coordination number": {"bar": "missed, with an error in a change of 13% (15% among films), against a bar of 10% and 69% for predicting no change", "least_change_taken_as_resolved": "17%"}}}, "atoms_in_the_cell": {"Al": 21, "N": 27, "O": 31, "Si": 20}, "density_g_per_cm3": 3.058, "youngs_modulus_gpa": 195.025, "mean_coordination": 4.195, "mean_bond_length_angstrom": 1.774, "formation_energy_ev_per_atom": -2.164, "bulk_modulus_gpa": 137.195, "shear_modulus_gpa": 77.202, "failures": [], "structure_from_the_learned_potential": {"cubic_cell_side_angstrom": 10.296, "positions_angstrom": {"Al": [[4.271, 1.644, 3.171], [2.012, 10.041, 4.016], [9.038, 3.765, 2.849], [1.471, 4.409, 7.998], [9.213, 2.526, 7.921], [10.077, 3.277, 0.156], [5.473, 4.399, 1.394], [4.992, 1.331, 0.684], [4.193, 1.874, 6.319], [2.191, 1.758, 9.512], [8.722, 2.108, 4.866], [7.578, 5.23, 7.611], [1.011, 3.02, 5.226], [7.142, 0.851, 2.894], [4.681, 6.02, 3.648], [7.225, 9.514, 0.057], [7.209, 7.225, 2.49], [0.219, 9.625, 9.125], [9.952, 7.761, 3.657], [2.281, 6.13, 5.325], [0.913, 8.315, 6.338]], "N": [[4.053, 5.665, 7.983], [1.455, 6.588, 1.416], [1.11, 0.72, 8.333], [1.074, 9.935, 5.61], [3.575, 0.683, 10.059], [3.399, 8.687, 1.521], [5.042, 2.811, 7.674], [7.194, 7.977, 0.845], [5.059, 7.943, 6.641], [6.236, 9.426, 8.718], [1.242, 4.67, 6.003], [0.119, 2.642, 3.569], [0.424, 7.031, 5.099], [6.506, 1.661, 9.94], [2.471, 1.272, 3.083], [3.511, 8.382, 8.911], [9.26, 5.815, 7.177], [9.284, 6.482, 9.98], [4.98, 2.26, 4.723], [5.429, 0.209, 2.3], [7.536, 2.6, 3.324], [10.01, 2.079, 6.29], [5.558, 7.567, 3.225], [1.426, 6.109, 8.717], [3.69, 9.274, 4.204], [2.682, 3.392, 8.862], [1.295, 9.15, 0.206]], "O": [[0.106, 8.218, 7.945], [9.213, 1.75, 9.578], [4.136, 5.515, 1.825], [7.437, 3.136, 5.685], [4.354, 10.277, 6.772], [6.417, 5.522, 6.384], [4.11, 5.789, 5.37], [5.841, 4.626, 3.583], [8.669, 9.653, 9.15], [9.189, 4.887, 4.376], [7.695, 3.534, 8.277], [8.203, 9.164, 6.561], [7.022, 5.536, 1.324], [2.732, 6.237, 3.609], [0.01, 3.718, 8.746], [10.12, 4.594, 1.469], [0.957, 8.837, 2.977], [4.833, 2.72, 1.806], [1.099, 2.243, 0.805], [7.524, 1.216, 7.536], [2.176, 3.938, 2.421], [8.015, 0.417, 1.332], [6.904, 6.211, 8.894], [8.333, 0.378, 4.288], [2.33, 1.982, 6.089], [9.234, 6.858, 2.321], [8.221, 8.163, 4.033], [8.524, 3.083, 1.105], [5.213, 4.154, 9.962], [2.422, 7.39, 6.666], [6.189, 9.73, 4.99]], "Si": [[1.448, 2.439, 2.46], [4.232, 4.022, 8.689], [1.739, 8.286, 1.59], [6.356, 3.26, 4.439], [4.735, 9.169, 5.492], [10.112, 6.611, 8.466], [4.799, 9.008, 7.975], [9.992, 5.553, 5.638], [6.505, 2.358, 8.336], [5.022, 6.218, 6.661], [7.618, 9.896, 7.891], [2.542, 5.482, 2.18], [10.134, 6.173, 1.121], [8.005, 1.759, 0.369], [7.511, 6.551, 0.019], [7.736, 9.348, 5.029], [1.058, 0.952, 6.672], [4.617, 8.933, 2.731], [3.026, 9.403, 10.25], [2.85, 6.888, 8.241]]}}, "structure_relaxed_by_dft": {"cubic_cell_side_angstrom": 10.284, "positions_angstrom": {"Al": [[4.267, 1.65, 3.176], [2.01, 10.031, 4.009], [9.016, 3.763, 2.835], [1.465, 4.403, 7.987], [9.191, 2.528, 7.901], [10.064, 3.264, 0.15], [5.471, 4.389, 1.402], [4.988, 1.334, 0.683], [4.19, 1.873, 6.316], [2.188, 1.753, 9.507], [8.729, 2.114, 4.84], [7.564, 5.22, 7.595], [1.02, 3.016, 5.211], [7.129, 0.852, 2.893], [4.673, 6.01, 3.641], [7.217, 9.491, 0.062], [7.201, 7.206, 2.495], [0.214, 9.615, 9.116], [9.934, 7.753, 3.648], [2.277, 6.127, 5.315], [0.914, 8.307, 6.329]], "N": [[4.044, 5.654, 7.974], [1.45, 6.578, 1.406], [1.125, 0.712, 8.323], [1.069, 9.927, 5.598], [3.578, 0.685, 10.049], [3.395, 8.68, 1.524], [5.033, 2.809, 7.667], [7.165, 7.959, 0.851], [5.057, 7.931, 6.637], [6.224, 9.418, 8.715], [1.239, 4.666, 5.999], [0.114, 2.638, 3.565], [0.429, 7.023, 5.089], [6.502, 1.652, 9.928], [2.472, 1.276, 3.088], [3.503, 8.373, 8.901], [9.242, 5.819, 7.161], [9.26, 6.478, 9.964], [4.979, 2.269, 4.725], [5.416, 0.213, 2.298], [7.525, 2.598, 3.323], [10.005, 2.076, 6.281], [5.554, 7.562, 3.234], [1.418, 6.102, 8.712], [3.682, 9.259, 4.203], [2.671, 3.388, 8.86], [1.292, 9.141, 0.206]], "O": [[0.107, 8.212, 7.933], [9.209, 1.748, 9.556], [4.132, 5.509, 1.816], [7.458, 3.145, 5.683], [4.354, 10.267, 6.766], [6.407, 5.506, 6.363], [4.098, 5.779, 5.362], [5.836, 4.627, 3.574], [8.658, 9.638, 9.147], [9.181, 4.894, 4.351], [7.682, 3.541, 8.279], [8.201, 9.163, 6.557], [7.015, 5.509, 1.323], [2.725, 6.234, 3.6], [10.283, 3.723, 8.733], [10.111, 4.582, 1.458], [0.956, 8.824, 2.975], [4.835, 2.717, 1.81], [1.102, 2.234, 0.801], [7.519, 1.22, 7.531], [2.177, 3.933, 2.421], [8.002, 0.403, 1.333], [6.885, 6.202, 8.876], [8.336, 0.38, 4.279], [2.335, 1.979, 6.079], [9.219, 6.853, 2.314], [8.207, 8.148, 4.031], [8.529, 3.056, 1.115], [5.206, 4.136, 9.956], [2.417, 7.381, 6.658], [6.188, 9.719, 4.984]], "Si": [[1.444, 2.435, 2.461], [4.222, 4.014, 8.683], [1.737, 8.276, 1.588], [6.357, 3.267, 4.443], [4.734, 9.15, 5.483], [10.094, 6.607, 8.454], [4.793, 9.0, 7.968], [9.976, 5.552, 5.625], [6.493, 2.364, 8.336], [5.015, 6.206, 6.653], [7.603, 9.886, 7.887], [2.536, 5.478, 2.169], [10.114, 6.161, 1.111], [8.002, 1.743, 0.363], [7.484, 6.539, 0.019], [7.736, 9.342, 5.024], [1.061, 0.95, 6.666], [4.616, 8.923, 2.734], [3.024, 9.395, 10.238], [2.841, 6.88, 8.237]]}}, "run_times": ["melt and quench on the learned potential PET-MAD-S 1.6 (with VASP's single points, to correct its pressure), 6 runs (99 to 104 atoms): 5,234 to 7,136 s each on 4 vCPUs (AMD EPYC, Intel Xeon).", "r²SCAN+rVV10 relaxation in VASP, 6 runs (99 to 104 atoms): 187 to 481 s each on 16 vCPUs (AMD EPYC, Intel Xeon).", "r²SCAN response to a field in VASP, 4 runs (99 to 104 atoms): 371 to 1,134 s each on 16 vCPUs (AMD EPYC, Intel Xeon).", "r²SCAN+rVV10 force constants in VASP, 4 runs (99 to 104 atoms): 394 to 524 s each on 16 vCPUs (AMD EPYC, Intel Xeon).", "r²SCAN+rVV10 elastic constants in VASP, 6 runs (99 to 104 atoms): 667 to 1,562 s each on 16 vCPUs (AMD EPYC, Intel Xeon).", "HSE06 levels in VASP, 4 runs (99 to 104 atoms): 104 to 363 s each on 16 vCPUs (AMD EPYC).", "r²SCAN optical spectrum in VASP, 4 runs (99 to 104 atoms): 367 to 1,193 s each on 16 vCPUs (AMD EPYC)."]}